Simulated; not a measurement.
{"title": "SiCl₂ leaving (*GeCl)(*Si)₂SiCl, with its neighbour's Cl, on Si₀.₅Ge₀.₅(100)-(2×1), with one Cl on each dimer atom, at site 6", "sort": "elimination of a divalent product", "process": "chemical etching, by neutral molecules or atoms in a vacuum, with no ions, light or solvent", "equation": "(*GeCl)(*Si)₂SiCl → the surface without it + SiCl₂(g)", "notation": "A star marks an atom that is bound to the rest of the solid, a dot a dangling bond, and (g) one molecule or atom in the gas.", "surface": "Si₀.₅Ge₀.₅(100)-(2×1), with one Cl on each dimer atom.", "series": [{"series": "A surface atom takes its neighbour's end group and leaves with two (the atom's end groups: Cl; the atom's bonds to the solid: 3; the group that moves: Cl)", "what_changes": "the surface and its site", "here": "Si₀.₅Ge₀.₅(100)-(2×1), with one Cl on each dimer atom; site 6; (*GeCl)(*Si)₂SiCl"}, {"series": "A surface atom takes its neighbour's end group and leaves with two (the surface: Si₀.₅Ge₀.₅(100)-(2×1), with one X on each dimer atom; the site: atom 55, (*GeX)(*Si)₂SiX; the atom's end groups: X; the atom's bonds to the solid: 3; the group that moves: X)", "what_changes": "the halogen X", "here": "Cl"}], "method": {"slab": "The slab was cut from the bulk crystal, with 7 atomic layers and an H-capped back. The lowest 2 layers and their H are held. For this record DFT relaxed all but the 32 held atoms of the slab's 80 (Ge₂₈Si₂₈H₁₆Cl₈), in a periodic cell of 11.07 by 11.07 Å at 90° (1.22 nm²) that is 27.5 Å high. The cell's sides and the held atoms' places were set beforehand, with our DFT code, another plane-wave PAW code.", "dft": "Plane-wave PAW DFT in VASP 6.6.1, with a cutoff of 500 eV, a 2×2 mesh of k-points shifted from Γ by 0.5 and 0.5 of a step, Gaussian smearing of 0.01 eV and a dipole correction. Each gas is one molecule in a box, at the same cutoff. The PAW datasets are VASP's Cl_h, Ge_GW, Ge_d, H_GW and Si, whose projectors are applied in real space on slabs. Of an element's two, the one with the d shell as valence is for its atoms in the bonds that the search named, those that leave, those bound to N, O or F before the step, and a gas's. Structures were converged on r²SCAN+rVV10's own forces, to 0.03 eV/Å unless a doubt says otherwise, by our optimiser, in which a learned potential only chooses the next point. Each energy is then a single point from a fresh start, with its total moment held at a whole number. Where a closed shell on a slab had orbitals that polarise easily, or a narrow gap, a start with opposed moments was tried too, and a triplet if that won, if the gap was narrow or, in r²SCAN+rVV10, if one atom had filled and empty levels close together. A molecule with a small gap was tried at other total moments. Other methods began from r²SCAN+rVV10's moments, and on a slab kept an open shell's total. The lowest state is given, and that search can miss a lower one. The values in HSE06-D3(BJ), rev-vdW-DF2 and RPBE are such single points on r²SCAN+rVV10's structures, and not those methods' own minima or saddles. RPBE has no dispersion term, so can put a state that dispersion binds, as it does a large adsorbed molecule, far too high. Short launches in RPBE start each run, seed its spins, and print the charges of r²SCAN+rVV10's orbitals, which they then hold still. Their energies and forces, of which VASP can warn, aren't used. HSE06's exact exchange is on VASP's coarser grid (PRECFOCK = Fast), which by an estimate puts about 1% of such cases off by 0.02 to 0.05 eV, or over 10% of a small value.", "search": "Paths were searched with the potential PET-MAD (PET-MAD-S 1.6, learned from r²SCAN without spin), with D3(BJ) added. From 3 choices of reacting atoms it relaxed 284 poses with the bonds half made, tried to climb from 7 of them to saddles, and drove the bonds from 30 other starts, and found 8 paths, repeats included. The choices were of these sorts: directly; with the two other neighbours drawn together; with the giver drawn towards the vacancy. 2 of the lowest paths were then tried in DFT. A path, or another reaction altogether, may exist. Beside those counts, a second search from 25 new starts, with another learned potential, offered DFT no further path. The lowest product was also sought by a second search, from new starts.", "zero_point_terms": "They are harmonic, from the vibrations of 14 atoms at and around the reacting bonds, with all the others held. DFT's are from central differences of 0.03 Å, which soften the turning of an X–H, so that a free H₂'s or HF's reads up to about 200i cm⁻¹. "}, "known_errors": ["Against seven measured activation energies of eliminations from silanes, halodisilanes and germanes in the gas, r²SCAN+rVV10 with zero-point terms was off by 0.18 eV on average (8%), and missed our mark on the changes between like reactions (0.28 eV off, or about 100% of their mean size). On those molecules ωB97M-V (7%) and CCSD(T) (5%) met our marks. Taking SiF₂, SiCl₂, GeCl₂ or GeBr₂ out of a whole dimer on a perfect (100) terrace needed about twice the energy that their measured desorption temperatures imply (2.1 eV or 93% more, for an assumed prefactor of 10¹⁴ per second), which missed our mark, so a real face probably loses them by another route. These checks, and any counts of repeated searches, are from calculations in our DFT code, another code. The quickest 26 of 28 steps that were searched afresh in both codes had the same sort of outcome, though in one a search found only a part of the path. Their r²SCAN+rVV10 barriers and other energies differed by a mean 0.018 eV (under 2%), and by at most 0.05 eV but for two reaction energies (0.13 and 0.28 eV), whose searches probably found different products. The other 2 weren't compared.", "In a random 44 steps with a whole barrier, a harder search from another seed moved that by a mean 0.04 eV (3%), and lowered no highest saddle by over 0.05 eV, but in two it found only a barrier 0.3 or 0.5 eV (5 or 48%) higher. Of eight with a partial or stray path, it lowered one by 1.05 eV (75% of those barriers' mean). Of 11 with no barrier, it gave a saddle in one. ", "Energies are electronic ones, extrapolated to no smearing, with no zero-point, thermal or entropy terms and no spin–orbit coupling. They hold for this slab and coverage, and the slab's size wasn't varied for this case."], "doubts": ["This takes an atom from a perfect terrace, and leaves its neighbour stranded beside the vacancy. On a real face that neighbour can move away, and atoms at steps and defects can leave first, which weren't calculated.", "The alloy is one random arrangement, with each layer half Ge and every dimer Si–Ge, whereas Ge gathers at a real face.", "Some of these results are doubtful; see the notes after them."], "reacting_bonds": {"mechanism_searched": "The reacting Si atom takes Cl from a neighbour to which it's bonded, and parts from all three of its neighbours.", "where_the_product's_search_began": "directly", "bonds_to_form": ["Si55–Cl78"], "bonds_to_break": ["Ge54–Cl78", "Si55–Si47", "Si55–Si48", "Si55–Ge54"]}, "outcome": "No path for this step was found, so the barrier is unknown. The search ended thus: “The search hadn't ended after 210 DFT calculations.” The product is the lowest that a separate search with the potential found, relaxed by DFT. That was the first search's, and one with just the named bonds changed was then found.", "values": [{"quantity": "barrier", "definition": "No path was found.", "eV": null}, {"quantity": "reaction energy, with further reactions", "definition": "The energy of the products apart less that of the surface before the step. It's negative where the step releases energy. The surface after is the lowest of 3 relaxed forms. It isn't that of the equation as written, since other bonds have changed too (in the surface after the step, Si43–Ge54 and Ge46–Ge54 parted).", "eV": {"r²SCAN+rVV10": 4.51, "HSE06-D3(BJ)": 4.71, "rev-vdW-DF2": 3.68, "RPBE": 2.77}, "agreement": "The slab's 3 methods with dispersion agree on the sign, and span 1.03 eV, or 23% of r²SCAN+rVV10's value. RPBE, without dispersion, has the same sign as r²SCAN+rVV10.", "zero_point_term_to_add_eV": {"r²SCAN+rVV10": -0.1}}, {"quantity": "reaction energy to the lowest product found", "definition": "The same equation's energy, to the lowest product of a separate search over sites and conformers, which a learned potential proposed and DFT relaxed. No path to that product was calculated. This case's series take this value. Its route or site: directly. In it Si47 is bonded to Ge38, Ge39 and Ge50; Si48 is bonded to Si35, Si40 and Ge56; Ge54 is bonded to Si43 and Ge46.", "eV": {"r²SCAN+rVV10": 4.63, "HSE06-D3(BJ)": 4.79, "rev-vdW-DF2": 3.8, "RPBE": 2.89}, "agreement": "The slab's 3 methods with dispersion agree on the sign, and span 0.99 eV, or 21% of r²SCAN+rVV10's value. RPBE, without dispersion, has the same sign as r²SCAN+rVV10."}], "states": {"about": "All of these are r²SCAN+rVV10's, unless a key names another method. An atom's number is its place in the cell, and a bonded neighbour is any atom within about 1.3 times the sum of the covalent radii, which at a saddle can be a mere contact. Energies count from the surface before the step, with any arriving gas far away. A slab's gap and edges are those of the whole thin slab at its k-points, surface states and underside included, so they aren't the material's own. Those points omit Γ, so they can overstate even the slab's gap, and serve only to compare states. Where a molecule has no bound empty level, its LUMO is a state of its box. The dipole is the whole cell's, and is positive where its positive end is on top. Bader's charges are left out where their basins were doubtful, and on a slab with covalent bonds between like atoms, where their signs can mislead. Hirshfeld's are on another scale, and are usually several times smaller. ", "in_order": [{"state": "the surface before the step", "is": "a minimum", "energy_eV": 0.0, "lengths_Å": {"Si55–Cl78": 3.78, "Ge54–Cl78": 2.16, "Si55–Si47": 2.34, "Si55–Si48": 2.36, "Si55–Ge54": 2.47}, "bonded_neighbours_Å": {"Si47": "Si55 2.34, Ge38 2.39, Ge39 2.40, Ge50 2.40", "Si48": "Si55 2.36, Si35 2.36, Si40 2.39, Ge56 2.41", "Ge54": "Cl78 2.16, Si43 2.41, Si55 2.47, Ge46 2.44", "Si55": "Cl79 2.05, Si47 2.34, Si48 2.36, Ge54 2.47", "Cl78": "Ge54 2.16"}, "hirshfeld_charges_e": {"Si47": 0.0, "Si48": 0.0, "Ge54": 0.1, "Si55": 0.1, "Cl78": -0.13}, "gap_eV": {"r²SCAN+rVV10": 1.48, "HSE06-D3(BJ)": 1.89}, "band_edges_from_the_vacuum_eV": {"r²SCAN+rVV10": {"highest_filled": -6.3, "lowest_empty": -4.82}, "HSE06-D3(BJ)": {"highest_filled": -6.56, "lowest_empty": -4.67}}, "dipole_e_Å": -0.9}, {"state": "the surface after the step", "is": "a minimum", "bonded_neighbours_Å": {"Si47": "Ge39 2.39, Ge50 2.40, Ge38 2.42, Ge54 2.43", "Si48": "Si40 2.38, Si35 2.38, Ge56 2.40, Ge54 2.44", "Ge54": "Si47 2.43, Si48 2.44"}, "hirshfeld_charges_e": {"Si47": -0.03, "Si48": -0.03, "Ge54": 0.12}, "gap_eV": {"r²SCAN+rVV10": 0.61, "HSE06-D3(BJ)": 0.94}, "band_edges_from_the_vacuum_eV": {"r²SCAN+rVV10": {"highest_filled": -6.22, "lowest_empty": -5.61}, "HSE06-D3(BJ)": {"highest_filled": -6.47, "lowest_empty": -5.54}}, "dipole_e_Å": -0.81, "other_bonds_since_the_reactants": "Si47–Ge54 and Si48–Ge54 formed, and Si43–Ge54 and Ge46–Ge54 parted"}, {"state": "the leaving gas", "is": "a molecule of SiCl₂", "lengths_Å": {"Si55–Cl78": 2.08}, "bonded_neighbours_Å": {"Si55": "Cl79 2.08, Cl78 2.08", "Cl78": "Si55 2.08"}, "hirshfeld_charges_e": {"Si55": 0.26, "Cl78": -0.13}, "homo_lumo_gap_eV": {"r²SCAN+rVV10": 3.3, "HSE06-D3(BJ)": 4.11}}]}, "structures": {"about": "Positions in Å of the reacting groups and the atoms that hold them, with the vacuum along +z. The minima and saddles are r²SCAN+rVV10's. The slab is periodic in its plane, so two bonded atoms may be printed a cell apart.", "the surface before the step": "Si35 13.83 11.05 12.39; Ge38 11.05 8.32 12.38; Ge39 8.34 11.06 12.62; Si40 11.10 13.83 12.57; Si43 15.17 9.77 13.86; Ge46 12.36 6.96 13.93; Si47 9.77 9.63 13.91; Si48 12.50 12.36 13.83; Ge50 8.81 7.78 15.10; Ge54 13.32 8.87 15.10; Si55 11.55 10.60 15.09; Ge56 14.33 13.25 15.12; Cl78 13.82 8.39 17.15; Cl79 11.05 11.12 17.01", "the surface after the step": "Si35 13.78 10.99 12.40; Ge38 11.11 8.38 12.41; Ge39 8.32 11.06 12.61; Si40 11.10 13.85 12.55; Si43 14.92 9.50 13.84; Ge46 12.67 7.26 13.94; Si47 9.81 9.74 13.93; Si48 12.41 12.32 13.82; Ge50 8.87 7.84 15.05; Ge54 11.73 10.45 15.23; Ge56 14.27 13.19 15.07"}, "notes_on_the_results": {"doubts": ["By the surface after the step, Si43–Ge54 and Ge46–Ge54 parted too. The equation doesn't show that, and the energies include it."]}, "run_times": ["search for the step's paths with the learned potential PET-MAD and D3(BJ), 2 runs (80 atoms): 4,668 to 5,207 s each on 16 vCPUs (AMD EPYC).", "starts for a second search with the learned potential PET-MAD and D3(BJ), 2 runs (80 atoms): 136 to 319 s each on 8 vCPUs (AMD EPYC, Intel Xeon).", "searches for saddles and their ends with a learned potential, and not DFT, 2 runs (80 atoms): 131 to 196 s each on one shared H100.", "r²SCAN+rVV10 relaxation in VASP, with the learned potential PET-MAD choosing the steps, 5 runs (77 to 80 atoms): 789 to 1,570 s each on 32 vCPUs (AMD EPYC, Intel Xeon).", "r²SCAN+rVV10 single point in VASP, after a rough start in RPBE, 6 runs (77 to 80 atoms): 321 to 2,199 s each on 32 vCPUs (AMD EPYC, Intel Xeon).", "r²SCAN+rVV10 search for saddles and their ends in VASP, with the learned potential PET-MAD choosing the steps, 2 runs (80 atoms): 86,666 to 86,685 s each on 32 vCPUs (AMD EPYC).", "search for the lowest product with the learned potential PET-MAD and D3(BJ) (80 atoms): 137 s on 16 vCPUs (AMD EPYC).", "first guesses at the step's saddles with the learned potential PET-MAD and D3(BJ) (80 atoms): 242 s on 16 vCPUs (AMD EPYC).", "relaxations with a learned potential, and not DFT (77 atoms): 2 s on one shared H100.", "checks of the proposed structures with the learned potential PET-MAD and D3(BJ) (80 atoms): 21 s on 8 vCPUs (AMD EPYC).", "r²SCAN+rVV10 relaxation of a molecule in VASP, with the learned potential PET-MAD choosing the steps (3 atoms): 50 s on 8 vCPUs (AMD EPYC).", "r²SCAN+rVV10 single point of a molecule in VASP, after a rough start in RPBE (3 atoms): 172 s on 8 vCPUs (AMD EPYC).", "rev-vdW-DF2 single point in VASP, after a rough start in RPBE, 3 runs (77 to 80 atoms): 398 to 1,159 s each on 16 vCPUs (AMD EPYC, Intel Xeon).", "RPBE single point in VASP, after a rough start in RPBE, 3 runs (77 to 80 atoms): 254 to 469 s each on 16 vCPUs (AMD EPYC, Intel Xeon).", "HSE06-D3(BJ) single point in VASP, after a rough start in RPBE, 3 runs (77 to 80 atoms): 1,438 to 9,082 s each on 32 vCPUs (AMD EPYC, Intel Xeon).", "rev-vdW-DF2 single point of a molecule in VASP, after a rough start in RPBE (3 atoms): 99 s on 8 vCPUs (AMD EPYC).", "RPBE single point of a molecule in VASP, after a rough start in RPBE (3 atoms): 57 s on 8 vCPUs (AMD EPYC).", "HSE06-D3(BJ) single point of a molecule in VASP, after a rough start in RPBE (3 atoms): 29 s on 8 vCPUs (AMD EPYC).", "r²SCAN+rVV10 force constants by finite differences in VASP, 2 runs (77 to 80 atoms): 5,708 to 7,003 s each on 32 vCPUs (AMD EPYC, Intel Xeon).", "r²SCAN+rVV10 force constants by finite differences in VASP (3 atoms): 409 s on 8 vCPUs (Intel Xeon)."]}